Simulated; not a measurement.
{"material": "amorphous Si₉₀B₁₀ oxide", "nominal_atomic_percent": {"B": 3.39, "O": 66.1, "Si": 30.51}, "how_its_cells_were_made": "The learned potential PET-MAD-S 1.6 cooled 6 melts of about 100 atoms (starting temperature 4300 to 4500 K) at 120 K/ps, with its pressure corrected to DFT's, to 45% of their starting temperature, and then to 300 K in a few ps. VASP, in r²SCAN+rVV10 without spin, then relaxed each glass's atoms and volume at 0 K. Springs kept the hot anions from pairing. So fast a quench leaves more disorder than a real glass has, and the composition may really crystallise or unmix.", "cell": "Number 1 of 6. One cell's values scatter about the glass's.", "atoms_in_the_cell": {"B": 4, "O": 66, "Si": 30}, "structure": {"method": "A learned potential's quench, last relaxed in r²SCAN+rVV10 by our DFT code.", "cubic_cell_side_angstrom": 11.556, "positions_angstrom": {"B": [[2.0, 5.51, 7.4], [3.69, 9.71, 5.86], [2.48, 8.4, 1.01], [9.85, 0.29, 6.48]], "O": [[2.38, 7.88, 2.26], [10.38, 4.29, 3.08], [3.02, 9.64, 0.79], [9.65, 0.01, 5.13], [4.2, 10.23, 7.03], [1.97, 1.09, 5.07], [10.65, 1.64, 10.36], [3.4, 8.39, 5.84], [7.88, 6.21, 6.37], [8.31, 0.61, 9.29], [9.11, 7.54, 1.78], [3.2, 11.43, 10.25], [2.09, 2.35, 9.84], [3.09, 5.86, 6.65], [6.41, 5.88, 2.56], [2.02, 7.62, 11.53], [3.4, 3.32, 1.68], [6.81, 7.8, 4.56], [2.4, 4.6, 11.05], [0.93, 9.29, 9.83], [4.31, 5.68, 0.9], [4.75, 3.44, 11.06], [9.33, 7.16, 4.38], [9.73, 9.59, 3.25], [6.61, 2.51, 9.57], [1.93, 6.65, 4.48], [10.02, 10.8, 7.34], [8.66, 3.98, 7.53], [3.99, 1.35, 3.43], [8.82, 3.13, 5.02], [8.83, 6.67, 10.85], [4.65, 0.99, 5.9], [0.12, 3.28, 0.94], [3.26, 1.0, 7.95], [1.53, 1.78, 2.62], [0.22, 11.27, 3.6], [10.29, 10.7, 10.26], [10.96, 8.07, 0.0], [0.48, 6.74, 9.56], [5.21, 7.87, 2.26], [9.28, 3.26, 0.12], [1.16, 5.38, 2.34], [11.12, 2.15, 4.28], [6.33, 7.0, 11.43], [9.88, 1.59, 6.92], [11.1, 9.44, 5.42], [0.94, 0.15, 8.98], [8.69, 8.72, 6.36], [10.97, 8.33, 7.74], [4.58, 6.46, 4.52], [2.12, 4.58, 8.4], [9.86, 6.09, 8.18], [3.3, 0.69, 1.06], [0.03, 3.98, 10.01], [8.94, 2.16, 2.56], [11.47, 7.59, 2.99], [7.33, 5.97, 8.91], [7.38, 1.87, 7.07], [6.9, 2.39, 0.73], [7.08, 4.62, 11.09], [10.63, 5.61, 0.81], [1.02, 11.19, 0.04], [8.81, 0.67, 0.36], [0.77, 6.08, 7.12], [5.82, 0.3, 8.3], [3.47, 10.52, 4.77]], "Si": [[0.72, 7.92, 10.63], [9.91, 7.98, 3.12], [10.17, 9.28, 6.75], [11.29, 6.79, 8.13], [1.35, 6.86, 3.0], [9.46, 0.51, 10.43], [8.15, 7.48, 5.43], [4.53, 0.23, 7.33], [2.37, 0.87, 9.26], [7.05, 1.32, 8.57], [3.53, 0.61, 4.79], [3.08, 1.82, 2.17], [8.41, 5.56, 7.76], [9.87, 6.97, 0.47], [10.81, 3.07, 11.11], [1.65, 3.91, 9.79], [8.48, 2.13, 1.01], [3.69, 4.27, 0.41], [5.77, 7.03, 3.58], [2.65, 11.09, 0.19], [7.37, 6.09, 10.54], [8.7, 2.68, 6.58], [0.35, 10.75, 10.15], [0.81, 1.2, 3.92], [3.25, 6.86, 5.37], [11.38, 4.61, 1.83], [5.59, 6.59, 1.27], [10.56, 10.49, 4.3], [6.33, 3.21, 10.99], [9.8, 2.92, 3.73]]}}, "density": {"method": "The volume that VASP's r²SCAN+rVV10 gave after the learned potential's quench.", "known_error": "It was 4% from the measured density (root mean square) in 45 oxide glasses and dense films.", "g_per_cm3": 2.09}, "thermal_conductivity": {"method": "Calculated by the harmonic theory of Allen and Feldman, in r²SCAN+rVV10 without spin, by our plane-wave PAW DFT code. That relaxed the cell's atoms again at its volume, to 0.003 eV/Å, and found its force constants by perturbation theory, at 500 eV and Γ. They were interpolated to 4×4×4 wavevectors, with the long-ranged forces of the Born charges. A mode's diffusivity sums its couplings to the others by the heat flux, and we gave that sum's delta function a Gaussian's standard deviation of 1.6 meV, which is four spacings of the lower half of the modes. The modes have Bose–Einstein statistics, and the structure is frozen at every temperature. Anharmonicity, the long free paths of sound waves, any electrons' heat and a film's interfaces are left out.", "known_error": "It usually reads low, and it failed its check on films. For about 55 bulk oxide glasses at room temperature, it gave a median 0.8 of the measured value, and 0.65 to 1.1 for eight in ten. About a quarter of those were measured as diffusivities, which we multiplied by our own heat capacities. For 19 oxide and nitride films the median was 0.8 too, but that range was 0.5 to 1.6, and it predicted the changes between one laboratory's films no better than assuming none. In–Zn and In–Ga–Zn oxides read 0.45 to 0.75, and no oxide of Hf or Zr could be checked. Other temperatures are nearly unchecked, and the cold values can be much lower still, as Si₃N₄'s was at 100 K.", "at_300_k_w_per_m_k": 0.788, "along_x_y_and_z_at_300_k_w_per_m_k": [0.719, 0.773, 0.871], "by_temperature_w_per_m_k": {"100 K": 0.393, "150 K": 0.542, "200 K": 0.648, "250 K": 0.727, "300 K": 0.788, "400 K": 0.874, "500 K": 0.929, "600 K": 0.965}}, "dielectric_response": {"method": "Perturbation theory in r²SCAN+rVV10 by our DFT code, on a shifted 2×2×2 mesh, with the ions' part from the harmonic modes at Γ. One soft mode can dominate that part in a cell.", "known_error": "These weren't themselves checked against measurements. In 356 oxide cells both constants were a median 2% above those of a method in VASP, whose static constant erred by about 25% against measured oxides. That one was 1.6 to 1.8 times too high for five of nine films with much La or Zr, and only 0.4 to 0.6 of the four highest measured constants, those of Nb₂O₅, SrTa₂O₆, LaLuO₃ and a bismuth borate.", "electronic_dielectric_constant": 2.07, "static_dielectric_constant": 3.51, "mean_born_charges_e": {"B": 2.19, "O": -1.56, "Si": 3.14}}, "run_times": ["r²SCAN+rVV10 relaxation, perturbation theory with a field and Allen–Feldman sums in our DFT code (100 atoms): 531 s on 16 vCPUs (AMD EPYC)."]}